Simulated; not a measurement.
{"formula": "ScPt2Zn2", "space_group": "P2_1/m", "property": "Bader charges", "method": {"name": "r²SCAN, with Bader's analysis of the density", "program": "our DFT code", "known_error": "In our tests on over 100 crystals, our DFT code's and VASP's mean charges of an element differed by 0.01 e in the median, and by about 0.3 e at most, in perchlorates, where our DFT code's match a calculation with all the electrons."}, "notes": ["Sites are numbered by element in the order of the structure's list, and are given only where an element's atoms differ by 0.05 e or more.", "A Bader charge is not an oxidation state: in a salt it's usually smaller, and in an alloy it also counts how the atoms share the space.", "Our own script averages the atoms' charges, and gives any maximum of the density on a bond between two like atoms of a non-metal or metalloid to those atoms.", "Electrons between the atoms, as in an electride, count as an atom's unless the density has a maximum there.", "The values leave out spin–orbit coupling."], "values": {"mean_charges_e": {"Sc": 1.66, "Pt": -1.14, "Zn": 0.31}, "charges_of_unlike_sites_e": {"Pt1": -1.17, "Pt2": -1.11}, "mean_basin_volumes_Å3": {"Sc": 9.7, "Pt": 21.3, "Zn": 12.6}}, "structure": {"cell": {"a": 4.836, "b": 4.588, "c": 7.358, "beta": 108.43}, "sites": [["Sc", "2e", 0.0742, 0.25, 0.2981], ["Pt", "2e", 0.6674, 0.25, 0.4749], ["Pt", "2e", 0.8543, 0.25, 0.8963], ["Zn", "2e", 0.2953, 0.25, 0.7056], ["Zn", "2e", 0.4477, 0.25, 0.0804]], "relaxed_in": "r²SCAN", "starting_structure": "a calculated one from the Alexandria database"}, "ground_state": {"method": "r²SCAN", "program": "our DFT code", "energy_above_hull_meV_per_atom": 50, "magnetic_order": "none"}, "run_times": {"this_property": ["Our DFT code, r²SCAN single point with Bader charges (10 atoms, 576 k-points): 20 s on 16 vCPUs (AMD EPYC)."]}}